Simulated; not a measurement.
{"formula": "Ga5As3Se3", "space_group": "Pmm2", "property": "point defect", "of": {"defect": "Mg on Ga's site", "site": ["Ga", "2g", 0, 0.3419, 0.0079]}, "method": {"name": "HSE06 supercell at one k-point, with the atoms held where r²SCAN+rVV10 left them after a search in PBEsol, and corrected for its size", "program": "VASP 6.6.1, with our DFT code for the band gap and the permittivities, and pydefect 0.10.1 for the correction", "known_error": "Only two deep acceptors' levels were checked, which were 0.06 and 0.13 eV deeper than measured; it binds localised holes less deeply than our study in r²SCAN, by up to 2 eV in the widest gaps."}, "notes": ["This Mg has no valence electron left to give once the defect's charge is −1, so at +1 the further holes are on the host's atoms. Only the nearest neighbours are listed, so longer bonds may be left out."], "caution": "Some of these results are doubtful; see the notes after them.", "structure": {"cell": {"a": 3.932, "b": 11.768, "c": 5.62}, "sites": [["Ga", "1a", 0, 0, 0], ["Ga", "2g", 0, 0.3419, 0.0079], ["Ga", "2h", 0.5, 0.1695, 0.5033], ["As", "1c", 0.5, 0, 0.2541], ["As", "2g", 0, 0.1718, 0.7573], ["Se", "1b", 0, 0.5, 0.7553], ["Se", "2h", 0.5, 0.3454, 0.2768]], "relaxed_in": "r²SCAN+rVV10", "starting_structure": "a calculated one, made by putting other elements into a structure from the Materials Project or the Crystallography Open Database and relaxing it with the learned potential PET-OMat"}, "values": {"host_band_gap_eV": 1.47, "stable_charges": [1, 0, -1], "further_charges_may_be_stable": true, "transition_levels": [{"charges": "+1/0", "above_valence_band_eV": 0.27, "below_conduction_band_eV": 1.2}, {"charges": "0/-1", "above_valence_band_eV": 0.44, "below_conduction_band_eV": 1.03}]}, "ground_state": {"method": "r²SCAN+rVV10", "program": "our DFT code", "energy_above_hull_meV_per_atom": 7, "magnetic_order": "none"}, "notes_on_the_results": {"notes": ["Charges from +1 to −1 were calculated, in a supercell of 55 atoms whose images lie 9.7 Å apart. There, at one mean-value k-point, away from Γ, VASP relaxed eleven defect structures with PBEsol, and then, with r²SCAN+rVV10, the best at each charge that the defect held. A relaxation stops, often at its first step in the second functional, once it is predicted to gain under 4 meV more in the first or 8 meV in the second, and that gain is counted. One that runs out of steps may have up to 50 meV left. The size correction (after Kumagai and Oba) uses a static permittivity of 11.1 to 12.8 by axis. Of three sites it is on the one that is lowest at a charge of −1, by 0.35 and 0.62 eV in PBEsol. Its other charges were started only there, and on another site its levels may differ.", "VASP then ran HSE06 on four of the defect's structures and on the perfect cell, with the atoms held. Those are the states that were stable in r²SCAN or might become so, and the hybrid hasn't tested any other charge. The valence-band top is the perfect cell's highest level, moved by r²SCAN's step from its k-point to the true top, and the gap of 1.5 eV is HSE06's by our DFT code.", "As the Fermi level rises through the gap, the defect's charge goes from +1 to 0, then −1. (+1/0) lies 0.27 eV above the valence-band top and 1.20 eV below the conduction-band bottom. (0/−1) lies 0.44 eV above the valence-band top and 1.03 eV below the conduction-band bottom.", "Counting from the valence-band top, the study from r²SCAN+rVV10's energies, in the same gap, has (0/−1) at 0.54 eV. That study's energy at a charge of 0 isn't plain r²SCAN's, whose self-interaction tends to spread a carrier. The trapped hole's energy is taken from its orbital, as calculated in the same structure without that carrier.", "At a charge of −1, it has 3 Se at 2.45 to 2.59 Å and 1 As at 2.58 Å, where Ga had 3 Se at 2.34 to 2.48 Å and 1 As at 2.45 Å. At a charge of 0, with one unpaired electron and 79% of the atoms' spin on two Se, it has 3 Se at 2.51 to 2.58 Å and 1 As at 2.59 Å, where Ga had 3 Se at 2.34 to 2.48 Å and 1 As at 2.45 Å. At a charge of +1, it has 3 Se at 2.56 to 2.63 Å and 1 As at 2.58 Å, where Ga had 3 Se at 2.34 to 2.48 Å and 1 As at 2.45 Å, and one Se atom has moved 0.9 Å off its site, and two Se have formed a bond of 2.47 Å.", "With self-interaction taken out, the study in r²SCAN traps a hole 0.54 eV from the valence-band top, at a charge of 0. Methods can differ by half an eV or more on such a carrier, even on one structure.", "No starting structure put a second hole into the first one's distortion, so a state with two may lie lower than any here, which would deepen its level or add one.", "The charge 0 is stable by only 0.08 eV, which is within this method's error, so it may not be stable at all.", "The remaining notes are on the crystal's structure and ground state.", "At its size, the gap in r²SCAN+rVV10 is typically 20 to 40% too narrow, by our tests, and can be under half the real one."]}, "run_times": {"this_property": ["Our DFT code, r²SCAN single point, 2 runs (11 atoms): 19 s (32 k-points) and 36 s (140 k-points) on 4 vCPUs (AMD EPYC).", "Our DFT code, r²SCAN single point with band energies (11 atoms, 100 k-points, bands at 118 k-points): 21 s on 16 vCPUs (AMD EPYC).", "Our DFT code, r²SCAN single point with band energies (11 atoms, 100 k-points, bands at 26 k-points): 25 s on 4 vCPUs (AMD EPYC).", "Our DFT code, HSE06 single point with band energies (11 atoms, 64 k-points, bands at 1 k-point): 3.2 min on 16 vCPUs (Intel Xeon).", "Our DFT code, r²SCAN single point with band energies (11 atoms, 72 k-points, bands at 4 k-points): 24 s on 4 vCPUs (Intel Xeon).", "Our DFT code, r²SCAN DFPT Γ-point phonons, permittivity and Born charges with their ground state (11 atoms, 100 k-points, further k-points of its own for the field's response): 3.0 min on 16 vCPUs (Intel Xeon).", "pydefect, finite-size charge corrections, 15 runs: 1 to 2 s each on 4 vCPUs, summing to 28 s.", "Its runs, timed or not, include those on the perfect crystal, and the semilocal search for the defect's structures."]}}